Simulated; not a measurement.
{"film": "amorphous InGaZnO₄ (cooled at 270 K/ps)", "defect": "one added F", "series": "Added F atoms in amorphous InGaZnO₄ (cooled at 270 K/ps), from site to site", "method": "Plane-wave PAW DFT in our DFT code, at the one k-point (¼, ¼, ¼) and at the film's own fixed lattice. r²SCAN found the structures, with the middle of a smooth cutoff at 330 eV in the searches and then at 540 eV. HSE06, DD-PBE0 and HISS are single points at those structures, at 510 eV. DD-PBE0 has 1/ε∞ = 0.279 of exact exchange, by the film's calculated ε∞, and HISS is a double range-separated hybrid. An even number of electrons was relaxed without spin, and then tested for a lower magnetic state in r²SCAN, but not in the hybrids. \"HSE06, relaxed\" is no single point, but has each structure converged again in HSE06. At each charge DFT relaxed starting structures about the site. Where a first round of those gave a form of the wanted sort, with an even number of electrons, a learned potential proposed more. The lowest form of that sort was taken, which needn't be the lowest in the cell. Where hops were searched, it then settled, step by step, into any lower minimum that it reaches with its charge kept, either over less than 0.2 eV or, if that minimum is no hop away, by a way no higher than its lowest hop. The film wasn't annealed about it. Only the ion F⁻ was searched, between the film's atoms or in the place of an O that it pushes out. The first starts lay within about 3.5 Å of the chosen O, and were followed wherever they relaxed to. A formation energy has the Fermi level at the same method's conduction edge, counts F from ½F₂ at rest, and has Kumagai and Oba's correction for a charge's images. The edges are from a 2×2×2 mesh through Γ. Electrons that spread over more than a quarter of the atoms are the band's, and give no value. Atoms' charges and spins, lengths and harmonic wavenumbers are r²SCAN's, the last with all but the defect's own atoms held. A free energy adds the ideal gases, those atoms' modes and an O₂'s spin states, less the chosen O's three modes for each O of the film that those atoms include or replace, and no other change in the film's vibrations or edges. To see whether the glass itself had relaxed, each of r²SCAN's forms was undone and relaxed, which can miss a gain. A form one hop away wasn't, and may include one. It's the end of a hop that was recorded, and others may end lower. In, Ga and Zn count as bonded to O, F or N within 2.65, 2.35 and 2.5 Å, and to Cl within 0.35 more. Two anions are bonded within 2.1 Å, or 2.3 with Cl. A metal's count of O leaves out an added O₂. Its bond to O is broken or made if it passes that length by 0.15 Å on both sides. Coordinates are in Å from the middle of the defect's anions, or from the O that has most of a lone hole, as are a form's distances to the chosen site and to other forms. The film's change leaves out any atom that is added or taken out, with its bonds.", "film's_making": "The film is modelled by 8 cubic, periodic and stoichiometric cells of 168 atoms, with no surface and no hydrogen of their own. A learned potential cooled each from a melt, at 270 K/ps from 1,900 to 700 K, at no pressure. r²SCAN relaxed the cells to zero pressure, though a cube keeps a shear stress of about 1 GPa, and aged them: it put a vacancy (neutral, and +2) or a proton at each O, or a hydride beside each metal atom, relaxed, undid that and relaxed again, and kept any form that was over 0.04 eV lower with no O–O or metal–metal bond. A wider search can still find lower ones. A sputtered or ALD film isn't made so, and its structure may differ.", "known_errors": "At 30 sites of ten such defects in three compositions, r²SCAN's search was repeated with up to twice the starts and other random shakes. Of their 55 forms, 51 kept their energy within 0.05 eV. The other four differed by 0.3 to 0.5 eV (20 to 35% of r²SCAN's mean gap), two each way, so a search can miss a lower form. In cells four times as large, relaxed again in r²SCAN at the lower cutoff and with no new search, 55 formation energies moved by 0.13 eV, and 39 levels by 0.12 (root mean squares; both about 9% of that gap). Those of charged added O, of two holes and of two trapped electrons moved by up to 0.5. At the same structures, 16 r²SCAN levels differed in VASP by 0.04 eV, and 47 formation energies by 0.08 (root mean squares; 3 and 6% of that gap).", "lab_check": "No energy or level of this defect in an amorphous film was compared with a measurement, so those and their trends with composition are unchecked. In crystals, the enthalpies of making ZnF₂ and GaF₃ from their metals' oxides and F₂, with O₂ given off, were compared with measured ones, at 298 K and with r²SCAN's harmonic modes. HSE06's were 2.5% off (0.05 eV for each F; a root mean square), within our bar of 0.2 eV, r²SCAN's and DD-PBE0's 3%, and HISS's 6%. HSE06's gap of amorphous InGaZnO₄ is 21% under measured ones, and DD-PBE0's and HISS's are 8 to 9% over.", "cell": {"atoms": "In24 Ga24 Zn24 O96", "side_Å": 13.01, "film's_density_g/cm³": 5.75}, "site": "cell 3, site 101, an O that was chosen at random, apart from its cell's others", "cell's_gap_eV": {"r²SCAN": 1.24, "HSE06": 2.32, "DD-PBE0": 3.29, "HISS": 3.19, "HSE06, relaxed": 2.4}, "calculated_static_permittivity_in_the_correction": 12.3, "charges": [{"charge": "−1", "starting_structures": "45", "it_is": "a fluoride ion", "its_anions": [{"atom": "F", "its_metals_(and_how_many_O_each_has)": "Ga at 1.97 Å (4 O), Ga at 2.03 Å (4 O)", "Bader_charge_e": -0.81}], "from_the_chosen_site_Å": 2.51, "film's_change": {"furthest_move": "Ga by 0.30 Å"}, "atoms_within_3.5_Å_xyz": "F 0.00 0.00 0.00; Ga -1.66 1.04 -0.09; Ga 0.35 -1.84 0.79; O 1.97 -1.72 -0.04; O -0.65 2.54 -0.40; O 0.33 -1.04 2.48; O -1.21 -2.43 0.11; O -2.28 0.44 1.50; O -2.28 0.09 -1.57; Ga 1.25 0.64 2.43; O 2.46 1.06 1.12; In 2.84 0.08 -0.74; Ga -2.34 -1.75 -1.15; O 2.02 1.28 -2.22; O 0.16 2.18 2.61", "its_own_atoms'_wavenumbers_cm⁻¹": [419, 284, 188], "formation_energy_eV": {"r²SCAN": -3.53, "HSE06": -3.47, "DD-PBE0": -3.92, "HISS": -4.06, "HSE06, relaxed": -3.5}, "of_which_the_images'_correction_in_r²SCAN_eV": 0.12, "to_add_for_a_free_energy_eV": {"against": "1 bar of F₂", "100 °C": 0.33, "250 °C": 0.45}}], "note_on_the_runs": "A run of rough relaxations has up to four, with the time of all and the steps of the longest.", "run_times": ["rough r²SCAN relaxations of a search, in our DFT code, 13 runs (168 to 169 atoms): 211 to 1,638 s each on 4 vCPUs (AMD EPYC, Intel Xeon).", "relaxations with a learned potential, and not DFT (169 atoms): 8 s on one shared H100.", "r²SCAN relaxation and single point, in our DFT code, 2 runs (168 to 169 atoms): 244 to 412 s each on 8 vCPUs (AMD EPYC, Intel Xeon).", "single points in HSE06, DD-PBE0, HISS, with the search for lower states, in our DFT code (169 atoms): 50 s on one H100.", "HSE06 relaxation and single point, in our DFT code (169 atoms): 35 s on one H100.", "r²SCAN force constants by finite differences, in our DFT code, 2 runs (168 to 169 atoms): 227 to 262 s each on 8 vCPUs (AMD EPYC).", "the molecule F₂ in each method, with its modes, in our DFT code (2 atoms): 166 s on 8 vCPUs (AMD EPYC).", "rough r²SCAN relaxations of a search, in our DFT code (168 atoms): 48 s on 8 vCPUs (AMD EPYC).", "single points in HSE06, DD-PBE0, HISS, with the search for lower states, in our DFT code (168 atoms): 41 s on one H200.", "HSE06 relaxation and single point, in our DFT code (168 atoms): 22 s on one H200.", "single points in r²SCAN, HSE06, DD-PBE0, HISS, with the search for lower states, in our DFT code (168 atoms): 120 s on one H200.", "single points in HSE06, with the search for lower states, in our DFT code (168 atoms): 39 s on one H200."]}